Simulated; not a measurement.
{"material": "PtSn on SiGe(001)", "family": "metallic compounds on silicon and germanium", "design": {"semiconductor": "SiGe", "face": "(001)", "contact": "PtSn"}, "name": "PtSn on SiGe(001)", "semiconductor": "SiGe", "semiconductor_face": "(001)", "contact": "PtSn", "contact_structure": "relaxed from COD 1539840", "contact_space_group": "P6_3/mmc", "spin": "none, so any magnetic order is left out", "terminating_element": null, "segregated_element": null, "method": "Periodic cells of alternating semiconductor and contact, each with two interfaces and its own orientation of the contact, which takes the strain. The learned potential PET-MAD chose each cell's endings and arrangement. Our DFT code then relaxed all but the semiconductor's middle in r²SCAN (PAW, 480 eV). A barrier joins r²SCAN's Fermi level to the bulk's HSE06 band edges through the electrostatic potential in that middle, with spin–orbit coupling in the valence edge. It and the interface energy are means of the cell's two interfaces. The interface energy is against the bulk semiconductor and the strained contact, whose strain energy is the learned potential's, at the chemical potentials given, which are in the middle of any range that is left free, and against the pure element for any added atoms. That with no reservoir has each cell at the potentials that favour it least, of those that the two crystals allow. A relaxation has settled once its forces are under 0.12 eV/Å and the next step promises under 0.03 eV, or once they are under 0.35 eV/Å and two steps have gained under 0.03 eV.", "check_against_measurements": {"summary": "This method failed its comparison with measurements on such contacts. Against published barriers of 12 compound contacts on Si and Ge, half of them sputtered nitrides and most with one reading, it was 0.30 eV off (root mean square). The difference between two contacts was 0.36 eV off, which is worse than the 0.26 eV of predicting none, and had the right sign in only 7 of 18 pairs that differ by 0.2 eV or more. Three of the nitrides, including the worst miss, had an amorphous layer at the interface, which the calculation lacks, but it fails without them too. SiGe and interface energies are unchecked. So these values are this method's, and aren't known to be a real contact's.", "properties": {}}, "notes": ["every interface is clean and at 0 K; the search lets the outer 3 to 4 Å of each crystal mix, which for a reactive metal can take up most or all of the contact, as that may be only 11 Å thick", "the search is short and can miss the lowest arrangement, and the barriers have no image lowering or band bending", "the k-mesh is shifted to leave out the zone's centre, so states at a band's very edge aren't sampled; a negative barrier means that the Fermi level lies in the band, and its size is rough", "VASP supplied the band edges' small steps from the k-mesh to the true extrema, and the spin–orbit shift", "SiGe is an ordered crystal, which stands for the alloy with equal parts"], "caution": "Some of these results are doubtful; see the notes after them.", "electron_barrier_eV": 0.93, "hole_barrier_eV": 0.11, "hse06_band_gap_eV": 1.03, "interface_energy_J_per_m2": 0.49, "interface_energy_with_no_reservoir_J_per_m2": 0.84, "values_are": "means over the cells", "cells_without_a_result": 0, "barrier_standard_error_eV": 0.1, "barrier_standard_error_is": "from the 0.14 eV by which such a contact's cells usually scatter", "chemical_potentials_against_the_elements_eV": {"Si": 0.01, "Ge": 0.01, "Pt": -0.67, "Sn": -0.67}, "cells": [{"contact_face": "(10-10)", "contact_strains_percent": [1.2, 0.5], "area_angstrom2": 92.2, "formula": "Ge54Pt40Si60Sn32", "electron_barrier_eV": 0.95, "hole_barrier_eV": 0.09, "interface_energy_J_per_m2": 0.48, "rough_electron_barriers_at_the_semiconductors_upper_and_lower_faces_from_the_field_in_its_middle_eV": [0.86, 1.04], "k_mesh": [6, 2, 1], "largest_force_eV_per_angstrom": 0.085, "relaxation_settled": true, "thickest_mixed_layer_angstrom": 1.8, "contact_atoms": 72, "contact_atoms_over_3.6_angstrom_from_the_semiconductors": 47, "structure_from_the_learned_potential": {"lattice_angstrom": [[3.921, 3.921, 0.0], [-11.762, 11.762, 0.0], [-0.369, 0.11, 42.169]], "species": ["Sn", "Sn", "Sn", "Sn", "Sn", "Sn", "Sn", "Sn", "Pt", "Pt", "Pt", "Pt", "Pt", "Pt", "Pt", "Si", "Si", "Si", "Ge", "Si", "Ge", "Si", "Pt", "Ge", "Ge", "Si", "Ge", "Ge", "Si", "Si", "Si", "Si", "Si", "Si", "Ge", "Ge", "Ge", "Ge", "Ge", "Ge", "Si", "Si", "Si", "Si", "Si", "Si", "Ge", "Ge", "Ge", "Ge", "Ge", "Ge", "Si", "Si", "Si", "Si", "Si", "Si", "Ge", "Ge", "Ge", "Ge", "Ge", "Ge", "Si", "Si", "Si", "Si", "Si", "Si", "Ge", "Ge", "Ge", "Ge", "Ge", "Ge", "Si", "Si", "Si", "Si", "Si", "Si", "Ge", "Ge", "Ge", "Ge", "Ge", "Ge", "Si", "Si", "Si", "Si", "Si", "Si", "Ge", "Ge", "Ge", "Ge", "Ge", "Ge", "Si", "Si", "Si", "Si", "Si", "Si", "Ge", "Ge", "Ge", "Ge", "Ge", "Ge", "Si", "Si", "Si", "Si", "Si", "Si", "Ge", "Ge", "Ge", "Ge", "Ge", "Ge", "Si", "Si", "Si", "Si", "Si", "Si", "Pt", "Pt", "Pt", "Pt", "Pt", "Pt", "Pt", "Pt", "Sn", "Sn", "Sn", "Sn", "Sn", "Sn", "Sn", "Sn", "Pt", "Pt", "Pt", "Pt", "Pt", "Pt", "Pt", "Pt", "Sn", "Sn", "Sn", "Sn", "Sn", "Sn", "Sn", "Sn", "Pt", "Pt", "Pt", "Pt", "Pt", "Pt", "Pt", "Pt", "Sn", "Sn", "Sn", "Sn", "Sn", "Sn", "Sn", "Sn", "Pt", "Pt", "Pt", "Pt", "Pt", "Pt", "Pt", "Pt"], "cartesian_positions_angstrom": [[-7.938, 8.562, -15.75], [-10.98, 11.366, -15.703], [-2.139, 2.574, -15.626], [-4.986, 5.687, -15.519], [-7.542, 11.945, -14.538], [-4.255, 9.314, -14.513], [-1.475, 6.248, -14.324], [1.223, 2.909, -14.383], [-5.101, 11.706, -13.445], [-1.539, 3.858, -13.321], [-9.994, 12.248, -13.366], [-2.024, 8.597, -13.233], [1.326, 5.198, -13.162], [-5.975, 7.744, -12.998], [-7.844, 14.038, -12.737], [-9.409, 10.032, -12.457], [-0.453, 0.678, -12.38], [-6.154, 9.989, -12.23], [-3.748, 4.058, -12.082], [-3.864, 7.926, -11.848], [-0.071, 4.102, -11.446], [-7.741, 7.875, -11.43], [-7.864, 10.131, -10.586], [-7.878, 12.88, -10.496], [-3.838, 5.96, -10.452], [0.043, 6.184, -10.345], [-0.004, 1.918, -10.354], [-3.942, 9.743, -10.202], [-5.88, 13.655, -9.179], [-9.748, 13.59, -9.082], [-1.902, 5.973, -9.026], [-5.792, 5.898, -9.008], [-6.037, 9.859, -9.012], [-1.978, 2.002, -8.996], [1.972, 3.865, -7.698], [-9.866, 11.663, -7.666], [-5.9, 7.874, -7.634], [-1.921, 3.976, -7.626], [-5.868, 11.799, -7.626], [-1.936, 7.883, -7.586], [-7.851, 7.839, -6.234], [-7.868, 11.756, -6.277], [0.033, 7.851, -6.232], [-3.932, 7.856, -6.244], [-0.02, -0.008, -6.252], [0.034, 3.918, -6.252], [-7.841, 9.802, -4.852], [-7.841, 13.722, -4.852], [-3.921, 5.881, -4.852], [-3.921, 9.802, -4.852], [0.0, 1.96, -4.852], [0.0, 5.881, -4.852], [-5.881, 5.881, -3.465], [-5.881, 9.802, -3.465], [1.96, 5.881, -3.465], [-1.96, 5.881, -3.465], [-9.802, 9.802, -3.465], [1.96, 1.96, -3.465], [-5.881, 7.841, -2.079], [-5.881, 11.762, -2.079], [-1.96, 3.921, -2.079], [-1.96, 7.841, -2.079], [-9.802, 11.762, -2.079], [1.96, 3.921, -2.079], [0.0, 7.841, -0.693], [-3.921, 7.841, -0.693], [0.0, 0.0, -0.693], [0.0, 3.921, -0.693], [-3.921, 11.762, -0.693], [-7.841, 11.762, -0.693], [-3.921, 5.881, 0.693], [-3.921, 9.802, 0.693], [0.0, 1.96, 0.693], [0.0, 5.881, 0.693], [-7.841, 9.802, 0.693], [-7.841, 13.722, 0.693], [1.96, 5.881, 2.079], [-1.96, 5.881, 2.079], [-9.802, 9.802, 2.079], [1.96, 1.96, 2.079], [-5.881, 5.881, 2.079], [-5.881, 9.802, 2.079], [-1.96, 3.921, 3.465], [-1.96, 7.841, 3.465], [-9.802, 11.762, 3.465], [1.96, 3.921, 3.465], [-5.881, 7.841, 3.465], [-5.881, 11.762, 3.465], [0.0, 0.0, 4.852], [0.0, 3.921, 4.852], [-3.921, 11.762, 4.852], [-7.841, 11.762, 4.852], [0.0, 7.841, 4.852], [-3.921, 7.841, 4.852], [0.021, 1.964, 6.245], [0.023, 5.876, 6.248], [-7.86, 9.793, 6.248], [-7.835, 13.724, 6.251], [-3.936, 5.886, 6.242], [-3.936, 9.797, 6.233], [-1.96, 5.894, 7.607], [-5.895, 9.746, 7.621], [-5.912, 5.917, 7.629], [1.998, 5.854, 7.647], [1.975, 1.983, 7.654], [-5.891, 13.704, 7.668], [-1.943, 3.924, 8.976], [-1.994, 7.871, 8.976], [-5.902, 11.676, 9.003], [-9.783, 11.79, 9.031], [2.036, 3.919, 9.108], [-5.936, 7.834, 9.096], [-3.933, 3.973, 10.323], [0.003, 3.976, 10.397], [-7.839, 11.684, 10.426], [-3.921, 7.829, 10.426], [-4.024, 11.755, 10.491], [-11.649, 11.71, 10.55], [-0.15, 5.982, 11.718], [0.02, 2.026, 11.792], [-7.138, 13.581, 11.775], [-3.796, 5.86, 11.79], [-8.481, 9.779, 11.852], [-4.005, 9.768, 11.839], [-2.054, 2.256, 12.932], [-1.912, 9.648, 13.029], [-1.917, 5.892, 13.411], [-5.471, 9.384, 13.771], [0.985, 2.771, 13.916], [-7.649, 12.52, 13.931], [-7.727, 10.104, 14.172], [-4.817, 7.239, 14.505], [-1.425, 3.803, 14.588], [-2.175, 7.963, 14.579], [-8.4, 14.654, 14.742], [1.094, 4.954, 14.745], [-9.989, 12.434, 14.749], [-5.467, 11.623, 14.73], [-3.779, 4.087, 15.76], [-7.051, 7.186, 15.795], [-0.594, 1.398, 15.985], [-9.865, 10.058, 15.933], [-3.474, 7.623, 16.991], [-6.454, 10.555, 17.027], [-0.452, 4.72, 17.081], [-9.24, 13.582, 17.184], [-2.935, 5.191, 18.186], [-5.92, 8.128, 18.142], [-8.847, 11.089, 18.281], [0.058, 2.305, 18.383], [-0.983, 7.175, 18.159], [-3.936, 10.068, 18.194], [-6.831, 12.995, 18.299], [2.001, 4.274, 18.275], [-2.465, 2.785, 19.438], [-5.381, 5.702, 19.363], [-8.303, 8.606, 19.398], [-11.273, 11.552, 19.46], [-1.941, 6.199, 20.567], [-4.881, 9.1, 20.562], [-7.844, 12.065, 20.658], [0.987, 3.307, 20.696], [-4.368, 6.671, 21.764], [-7.324, 9.611, 21.752], [-10.32, 12.57, 21.798], [-1.494, 3.771, 21.831], [-2.426, 8.648, 21.761], [-5.349, 11.552, 21.764], [-8.345, 14.514, 21.832], [0.459, 5.74, 21.831], [-3.913, 4.276, 23.039], [-6.768, 7.217, 22.922], [-9.782, 10.094, 22.906], [-1.027, 1.28, 22.987], [-3.413, 7.632, 24.162], [-6.354, 10.58, 24.131], [-9.378, 13.522, 24.177], [-0.537, 4.73, 24.228], [-5.818, 8.196, 25.438], [-8.848, 11.07, 25.281], [-0.072, 2.219, 25.341], [-2.94, 5.245, 25.515], [-3.841, 10.139, 25.174], [-6.891, 13.026, 25.253], [1.886, 4.165, 25.403], [-0.993, 7.214, 25.384]]}, "structure_relaxed_in_r2scan": {"lattice_angstrom": [[3.921, 3.921, 0.0], [-11.762, 11.762, 0.0], [-0.382, 0.107, 42.128]], "species": ["Sn", "Sn", "Sn", "Sn", "Sn", "Sn", "Sn", "Sn", "Pt", "Pt", "Pt", "Pt", "Pt", "Pt", "Pt", "Si", "Si", "Si", "Ge", "Si", "Ge", "Si", "Pt", "Ge", "Ge", "Si", "Ge", "Ge", "Si", "Si", "Si", "Si", "Si", "Si", "Ge", "Ge", "Ge", "Ge", "Ge", "Ge", "Si", "Si", "Si", "Si", "Si", "Si", "Ge", "Ge", "Ge", "Ge", "Ge", "Ge", "Si", "Si", "Si", "Si", "Si", "Si", "Ge", "Ge", "Ge", "Ge", "Ge", "Ge", "Si", "Si", "Si", "Si", "Si", "Si", "Ge", "Ge", "Ge", "Ge", "Ge", "Ge", "Si", "Si", "Si", "Si", "Si", "Si", "Ge", "Ge", "Ge", "Ge", "Ge", "Ge", "Si", "Si", "Si", "Si", "Si", "Si", "Ge", "Ge", "Ge", "Ge", "Ge", "Ge", "Si", "Si", "Si", "Si", "Si", "Si", "Ge", "Ge", "Ge", "Ge", "Ge", "Ge", "Si", "Si", "Si", "Si", "Si", "Si", "Ge", "Ge", "Ge", "Ge", "Ge", "Ge", "Si", "Si", "Si", "Si", "Si", "Si", "Pt", "Pt", "Pt", "Pt", "Pt", "Pt", "Pt", "Pt", "Sn", "Sn", "Sn", "Sn", "Sn", "Sn", "Sn", "Sn", "Pt", "Pt", "Pt", "Pt", "Pt", "Pt", "Pt", "Pt", "Sn", "Sn", "Sn", "Sn", "Sn", "Sn", "Sn", "Sn", "Pt", "Pt", "Pt", "Pt", "Pt", "Pt", "Pt", "Pt", "Sn", "Sn", "Sn", "Sn", "Sn", "Sn", "Sn", "Sn", "Pt", "Pt", "Pt", "Pt", "Pt", "Pt", "Pt", "Pt"], "cartesian_positions_angstrom": [[-7.896, 8.567, -15.695], [-10.977, 11.367, -15.7], [-2.126, 2.575, -15.63], [-4.987, 5.676, -15.496], [-7.562, 11.96, -14.536], [-4.26, 9.333, -14.506], [-1.477, 6.194, -14.304], [1.236, 2.885, -14.354], [-5.147, 11.737, -13.423], [-1.536, 3.79, -13.281], [-9.996, 12.212, -13.375], [-2.032, 8.517, -13.219], [1.309, 5.185, -13.136], [-5.997, 7.815, -12.967], [-7.896, 14.027, -12.663], [-9.467, 10.04, -12.398], [-0.433, 0.674, -12.379], [-6.135, 10.033, -12.158], [-3.762, 4.024, -12.041], [-3.88, 7.929, -11.834], [-0.086, 4.075, -11.412], [-7.778, 7.936, -11.409], [-7.889, 10.147, -10.563], [-7.869, 12.871, -10.411], [-3.851, 5.954, -10.442], [0.046, 6.17, -10.326], [-0.0, 1.887, -10.332], [-3.924, 9.774, -10.218], [-5.89, 13.687, -9.136], [-9.74, 13.607, -9.056], [-1.914, 5.961, -9.012], [-5.795, 5.888, -8.992], [-6.041, 9.871, -9.009], [-1.973, 1.999, -8.975], [1.968, 3.866, -7.68], [-9.857, 11.68, -7.639], [-5.893, 7.882, -7.651], [-1.924, 3.97, -7.616], [-5.86, 11.808, -7.623], [-1.937, 7.877, -7.58], [-7.838, 7.836, -6.234], [-7.857, 11.757, -6.265], [0.031, 7.849, -6.227], [-3.933, 7.854, -6.244], [-0.021, -0.005, -6.239], [0.03, 3.918, -6.244], [-7.841, 9.802, -4.852], [-7.841, 13.722, -4.852], [-3.921, 5.881, -4.852], [-3.921, 9.802, -4.852], [0.0, 1.96, -4.852], [0.0, 5.881, -4.852], [-5.881, 5.881, -3.465], [-5.881, 9.802, -3.465], [1.96, 5.881, -3.465], [-1.96, 5.881, -3.465], [-9.802, 9.802, -3.465], [1.96, 1.96, -3.465], [-5.881, 7.841, -2.079], [-5.881, 11.762, -2.079], [-1.96, 3.921, -2.079], [-1.96, 7.841, -2.079], [-9.802, 11.762, -2.079], [1.96, 3.921, -2.079], [0.0, 7.841, -0.693], [-3.921, 7.841, -0.693], [0.0, 0.0, -0.693], [0.0, 3.921, -0.693], [-3.921, 11.762, -0.693], [-7.841, 11.762, -0.693], [-3.921, 5.881, 0.693], [-3.921, 9.802, 0.693], [0.0, 1.96, 0.693], [0.0, 5.881, 0.693], [-7.841, 9.802, 0.693], [-7.841, 13.722, 0.693], [1.96, 5.881, 2.079], [-1.96, 5.881, 2.079], [-9.802, 9.802, 2.079], [1.96, 1.96, 2.079], [-5.881, 5.881, 2.079], [-5.881, 9.802, 2.079], [-1.96, 3.921, 3.465], [-1.96, 7.841, 3.465], [-9.802, 11.762, 3.465], [1.96, 3.921, 3.465], [-5.881, 7.841, 3.465], [-5.881, 11.762, 3.465], [0.0, 0.0, 4.852], [0.0, 3.921, 4.852], [-3.921, 11.762, 4.852], [-7.841, 11.762, 4.852], [0.0, 7.841, 4.852], [-3.921, 7.841, 4.852], [0.02, 1.968, 6.242], [0.02, 5.875, 6.246], [-7.859, 9.794, 6.247], [-7.83, 13.723, 6.253], [-3.932, 5.888, 6.24], [-3.934, 9.797, 6.228], [-1.956, 5.895, 7.607], [-5.891, 9.751, 7.614], [-5.907, 5.913, 7.621], [1.997, 5.862, 7.64], [1.975, 1.989, 7.647], [-5.884, 13.706, 7.671], [-1.941, 3.926, 8.973], [-1.992, 7.874, 8.969], [-5.893, 11.678, 9.0], [-9.783, 11.795, 9.025], [2.035, 3.929, 9.096], [-5.929, 7.835, 9.078], [-3.931, 3.971, 10.308], [0.006, 3.981, 10.381], [-7.836, 11.699, 10.417], [-3.917, 7.834, 10.404], [-4.002, 11.758, 10.474], [-11.657, 11.72, 10.535], [-0.148, 5.978, 11.709], [0.041, 2.039, 11.788], [-7.123, 13.598, 11.76], [-3.802, 5.874, 11.773], [-8.464, 9.781, 11.817], [-4.002, 9.759, 11.829], [-2.039, 2.278, 12.907], [-1.91, 9.637, 13.023], [-1.928, 5.888, 13.374], [-5.468, 9.388, 13.756], [0.996, 2.788, 13.908], [-7.645, 12.51, 13.921], [-7.724, 10.086, 14.157], [-4.818, 7.236, 14.499], [-1.424, 3.818, 14.57], [-2.19, 7.96, 14.576], [-8.398, 14.675, 14.715], [1.07, 5.003, 14.721], [-9.978, 12.429, 14.752], [-5.48, 11.617, 14.718], [-3.773, 4.051, 15.75], [-7.067, 7.176, 15.781], [-0.597, 1.409, 15.97], [-9.86, 10.053, 15.901], [-3.481, 7.627, 16.996], [-6.469, 10.546, 17.011], [-0.45, 4.724, 17.09], [-9.228, 13.615, 17.164], [-2.937, 5.197, 18.174], [-5.92, 8.129, 18.125], [-8.867, 11.114, 18.247], [0.064, 2.294, 18.382], [-0.99, 7.186, 18.164], [-3.923, 10.061, 18.194], [-6.821, 13.002, 18.269], [1.991, 4.294, 18.253], [-2.472, 2.784, 19.432], [-5.379, 5.711, 19.355], [-8.308, 8.605, 19.379], [-11.293, 11.543, 19.459], [-1.936, 6.21, 20.561], [-4.883, 9.096, 20.555], [-7.839, 12.07, 20.636], [0.993, 3.317, 20.682], [-4.364, 6.672, 21.752], [-7.332, 9.617, 21.738], [-10.318, 12.571, 21.789], [-1.506, 3.783, 21.804], [-2.419, 8.651, 21.757], [-5.341, 11.538, 21.744], [-8.342, 14.506, 21.838], [0.452, 5.743, 21.832], [-3.912, 4.284, 23.026], [-6.758, 7.232, 22.908], [-9.788, 10.08, 22.887], [-1.03, 1.291, 22.964], [-3.415, 7.638, 24.15], [-6.353, 10.574, 24.124], [-9.378, 13.517, 24.173], [-0.552, 4.72, 24.212], [-5.8, 8.185, 25.44], [-8.841, 11.064, 25.251], [-0.07, 2.226, 25.315], [-2.946, 5.237, 25.487], [-3.846, 10.15, 25.144], [-6.886, 13.021, 25.25], [1.875, 4.176, 25.388], [-1.0, 7.205, 25.36]]}}, {"contact_face": "(10-11)", "contact_strains_percent": [-0.1, -5.3], "area_angstrom2": 76.9, "formula": "Ge43Pt27Si43Sn24", "electron_barrier_eV": 0.91, "hole_barrier_eV": 0.13, "interface_energy_J_per_m2": 0.51, "k_mesh": [4, 4, 1], "largest_force_eV_per_angstrom": 0.059, "relaxation_settled": true, "thickest_mixed_layer_angstrom": 0.1, "contact_atoms": 51, "contact_atoms_over_3.6_angstrom_from_the_semiconductors": 27, "structure_from_the_learned_potential": {"lattice_angstrom": [[3.921, 7.841, 0.0], [-7.841, 3.921, 0.0], [2.813, 0.537, 37.196]], "species": ["Pt", "Pt", "Pt", "Sn", "Sn", "Sn", "Pt", "Pt", "Sn", "Sn", "Pt", "Sn", "Pt", "Pt", "Ge", "Pt", "Ge", "Ge", "Si", "Si", "Si", "Si", "Si", "Ge", "Ge", "Ge", "Ge", "Ge", "Si", "Si", "Si", "Si", "Si", "Ge", "Ge", "Ge", "Ge", "Ge", "Si", "Si", "Si", "Si", "Si", "Ge", "Ge", "Ge", "Ge", "Ge", "Si", "Si", "Si", "Si", "Si", "Ge", "Ge", "Ge", "Ge", "Ge", "Si", "Si", "Si", "Si", "Si", "Ge", "Ge", "Ge", "Ge", "Ge", "Si", "Si", "Si", "Si", "Si", "Ge", "Ge", "Ge", "Ge", "Ge", "Si", "Si", "Si", "Si", "Si", "Ge", "Ge", "Ge", "Ge", "Ge", "Si", "Si", "Si", "Si", "Si", "Ge", "Ge", "Ge", "Ge", "Ge", "Si", "Si", "Pt", "Si", "Pt", "Pt", "Sn", "Pt", "Pt", "Sn", "Sn", "Pt", "Sn", "Sn", "Sn", "Pt", "Pt", "Pt", "Sn", "Sn", "Sn", "Pt", "Pt", "Pt", "Sn", "Sn", "Sn", "Pt", "Pt", "Pt", "Sn", "Sn", "Sn", "Pt", "Pt", "Pt", "Sn", "Sn", "Sn"], "cartesian_positions_angstrom": [[-1.029, 6.638, -14.144], [2.907, 8.017, -14.106], [-4.986, 5.324, -14.063], [-1.841, 8.929, -12.959], [-1.755, 2.385, -12.833], [-5.577, 7.473, -12.608], [-0.2, 4.546, -12.616], [-4.261, 9.826, -12.511], [-2.81, 5.442, -12.444], [1.12, 6.927, -12.432], [-4.276, 3.196, -12.413], [-6.808, 4.329, -12.162], [-1.084, 7.165, -11.018], [0.113, 2.534, -10.653], [-0.073, 9.493, -10.462], [-3.953, 6.593, -10.334], [-3.938, 9.105, -10.207], [0.03, 5.014, -10.082], [-1.774, 1.948, -9.306], [-5.928, 6.037, -9.14], [-2.099, 6.019, -9.017], [-1.946, 9.762, -8.983], [1.982, 5.745, -8.885], [-2.025, 3.874, -7.76], [2.011, 7.884, -7.748], [-5.902, 4.004, -7.749], [-1.906, 7.868, -7.506], [-5.89, 7.776, -7.466], [0.093, 7.849, -6.243], [-3.958, 3.925, -6.301], [-3.897, 7.834, -6.18], [0.014, 0.005, -6.29], [-0.088, 3.916, -6.248], [-3.921, 1.96, -4.852], [-3.921, 5.881, -4.852], [-3.921, 9.802, -4.852], [0.0, 1.96, -4.852], [0.0, 5.881, -4.852], [1.96, 5.881, -3.465], [-1.96, 1.96, -3.465], [-1.96, 5.881, -3.465], [-1.96, 9.802, -3.465], [-5.881, 5.881, -3.465], [1.96, 7.841, -2.079], [-1.96, 3.921, -2.079], [-1.96, 7.841, -2.079], [-5.881, 3.921, -2.079], [1.96, 3.921, -2.079], [-3.921, 7.841, -0.693], [0.0, 0.0, -0.693], [0.0, 3.921, -0.693], [0.0, 7.841, -0.693], [-3.921, 3.921, -0.693], [-3.921, 9.802, 0.693], [0.0, 1.96, 0.693], [0.0, 5.881, 0.693], [-3.921, 1.96, 0.693], [-3.921, 5.881, 0.693], [-1.96, 5.881, 2.079], [-1.96, 9.802, 2.079], [-5.881, 5.881, 2.079], [1.96, 5.881, 2.079], [-1.96, 1.96, 2.079], [-1.96, 7.841, 3.465], [-5.881, 3.921, 3.465], [1.96, 3.921, 3.465], [1.96, 7.841, 3.465], [-1.96, 3.921, 3.465], [0.0, 3.921, 4.852], [0.0, 7.841, 4.852], [-3.921, 3.921, 4.852], [-3.921, 7.841, 4.852], [0.0, 0.0, 4.852], [-0.009, 5.873, 6.247], [-3.93, 1.962, 6.237], [-3.911, 5.878, 6.24], [-3.923, 9.8, 6.246], [0.014, 1.965, 6.249], [-1.968, 1.994, 7.614], [1.951, 5.84, 7.633], [-5.855, 5.891, 7.647], [-1.963, 9.8, 7.647], [-1.968, 5.856, 7.657], [1.928, 7.846, 8.922], [-5.806, 3.931, 9.027], [-2.049, 7.824, 9.03], [-5.876, 7.822, 9.095], [-1.935, 3.908, 9.089], [-0.013, 0.032, 10.255], [-0.042, 7.795, 10.304], [0.018, 3.849, 10.52], [-3.88, 3.998, 10.531], [-3.951, 7.816, 10.556], [-3.949, 9.928, 11.708], [0.078, 9.719, 11.718], [0.016, 5.892, 11.774], [0.016, 1.806, 11.864], [-4.015, 5.9, 12.086], [-1.997, 10.638, 12.95], [1.976, 6.578, 13.052], [-1.999, 1.118, 13.141], [-1.826, 6.177, 13.306], [-6.006, 5.2, 13.464], [-1.022, 8.444, 13.758], [0.891, 3.451, 14.917], [-1.635, 4.617, 15.134], [2.254, 5.803, 15.243], [-3.096, 2.34, 15.218], [-3.137, 8.701, 15.251], [-5.692, 3.197, 15.366], [-0.314, 0.328, 15.325], [-4.161, 5.396, 15.601], [-0.154, 6.722, 15.727], [-0.927, 2.47, 16.814], [-4.936, 7.607, 16.874], [-0.964, 8.994, 16.941], [2.214, 5.908, 18.183], [-5.644, 3.342, 18.217], [-1.693, 4.615, 18.168], [-0.304, 0.358, 18.382], [-4.187, 5.587, 18.463], [-0.288, 6.9, 18.484], [1.16, 9.182, 18.661], [1.132, 2.622, 18.651], [-2.789, 7.849, 18.705], [0.399, 4.808, 19.982], [-3.521, 10.042, 19.98], [-3.515, 3.512, 19.987], [-0.322, 0.47, 21.261], [-4.243, 5.695, 21.318], [-0.34, 6.984, 21.307], [1.084, 2.733, 21.492], [-2.806, 7.963, 21.564], [-2.82, 1.418, 21.483], [-1.412, 3.701, 21.8], [2.534, 4.986, 21.759], [-1.406, 10.254, 21.788]]}, "structure_relaxed_in_r2scan": {"lattice_angstrom": [[3.921, 7.841, 0.0], [-7.841, 3.921, 0.0], [2.8, 0.538, 37.143]], "species": ["Pt", "Pt", "Pt", "Sn", "Sn", "Sn", "Pt", "Pt", "Sn", "Sn", "Pt", "Sn", "Pt", "Pt", "Ge", "Pt", "Ge", "Ge", "Si", "Si", "Si", "Si", "Si", "Ge", "Ge", "Ge", "Ge", "Ge", "Si", "Si", "Si", "Si", "Si", "Ge", "Ge", "Ge", "Ge", "Ge", "Si", "Si", "Si", "Si", "Si", "Ge", "Ge", "Ge", "Ge", "Ge", "Si", "Si", "Si", "Si", "Si", "Ge", "Ge", "Ge", "Ge", "Ge", "Si", "Si", "Si", "Si", "Si", "Ge", "Ge", "Ge", "Ge", "Ge", "Si", "Si", "Si", "Si", "Si", "Ge", "Ge", "Ge", "Ge", "Ge", "Si", "Si", "Si", "Si", "Si", "Ge", "Ge", "Ge", "Ge", "Ge", "Si", "Si", "Si", "Si", "Si", "Ge", "Ge", "Ge", "Ge", "Ge", "Si", "Si", "Pt", "Si", "Pt", "Pt", "Sn", "Pt", "Pt", "Sn", "Sn", "Pt", "Sn", "Sn", "Sn", "Pt", "Pt", "Pt", "Sn", "Sn", "Sn", "Pt", "Pt", "Pt", "Sn", "Sn", "Sn", "Pt", "Pt", "Pt", "Sn", "Sn", "Sn", "Pt", "Pt", "Pt", "Sn", "Sn", "Sn"], "cartesian_positions_angstrom": [[-1.023, 6.618, -14.124], [2.899, 8.024, -14.059], [-4.953, 5.333, -14.023], [-1.833, 8.915, -12.931], [-1.74, 2.386, -12.818], [-5.588, 7.502, -12.626], [-0.205, 4.536, -12.59], [-4.237, 9.817, -12.51], [-2.798, 5.441, -12.429], [1.143, 6.911, -12.397], [-4.247, 3.177, -12.4], [-6.774, 4.301, -12.124], [-1.088, 7.144, -11.012], [0.134, 2.507, -10.636], [-0.055, 9.486, -10.441], [-4.008, 6.552, -10.333], [-3.954, 9.102, -10.196], [0.03, 4.996, -10.073], [-1.762, 1.944, -9.282], [-5.947, 6.02, -9.086], [-2.128, 6.057, -9.03], [-1.952, 9.758, -8.979], [1.979, 5.739, -8.859], [-2.012, 3.884, -7.771], [2.008, 7.881, -7.735], [-5.91, 3.986, -7.736], [-1.927, 7.871, -7.498], [-5.887, 7.77, -7.442], [0.08, 7.848, -6.24], [-3.954, 3.929, -6.301], [-3.9, 7.836, -6.162], [0.009, 0.003, -6.275], [-0.084, 3.918, -6.237], [-3.921, 1.96, -4.852], [-3.921, 5.881, -4.852], [-3.921, 9.802, -4.852], [0.0, 1.96, -4.852], [0.0, 5.881, -4.852], [1.96, 5.881, -3.465], [-1.96, 1.96, -3.465], [-1.96, 5.881, -3.465], [-1.96, 9.802, -3.465], [-5.881, 5.881, -3.465], [1.96, 7.841, -2.079], [-1.96, 3.921, -2.079], [-1.96, 7.841, -2.079], [-5.881, 3.921, -2.079], [1.96, 3.921, -2.079], [-3.921, 7.841, -0.693], [0.0, 0.0, -0.693], [0.0, 3.921, -0.693], [0.0, 7.841, -0.693], [-3.921, 3.921, -0.693], [-3.921, 9.802, 0.693], [0.0, 1.96, 0.693], [0.0, 5.881, 0.693], [-3.921, 1.96, 0.693], [-3.921, 5.881, 0.693], [-1.96, 5.881, 2.079], [-1.96, 9.802, 2.079], [-5.881, 5.881, 2.079], [1.96, 5.881, 2.079], [-1.96, 1.96, 2.079], [-1.96, 7.841, 3.465], [-5.881, 3.921, 3.465], [1.96, 3.921, 3.465], [1.96, 7.841, 3.465], [-1.96, 3.921, 3.465], [0.0, 3.921, 4.852], [0.0, 7.841, 4.852], [-3.921, 3.921, 4.852], [-3.921, 7.841, 4.852], [0.0, 0.0, 4.852], [-0.011, 5.873, 6.247], [-3.926, 1.962, 6.235], [-3.911, 5.878, 6.238], [-3.916, 9.8, 6.243], [0.017, 1.965, 6.25], [-1.965, 1.99, 7.61], [1.956, 5.845, 7.617], [-5.848, 5.89, 7.645], [-1.956, 9.794, 7.641], [-1.971, 5.864, 7.655], [1.932, 7.843, 8.91], [-5.802, 3.924, 9.019], [-2.038, 7.828, 9.033], [-5.866, 7.831, 9.074], [-1.931, 3.908, 9.086], [-0.011, 0.028, 10.228], [-0.022, 7.792, 10.287], [0.033, 3.873, 10.505], [-3.873, 3.982, 10.527], [-3.952, 7.83, 10.543], [-3.942, 9.944, 11.709], [0.104, 9.685, 11.74], [0.028, 5.912, 11.786], [0.059, 1.822, 11.809], [-4.012, 5.898, 12.054], [-1.99, 10.661, 12.951], [1.997, 6.612, 13.064], [-1.923, 1.181, 13.159], [-1.841, 6.186, 13.295], [-6.008, 5.219, 13.45], [-1.02, 8.45, 13.776], [0.858, 3.473, 14.886], [-1.659, 4.628, 15.114], [2.234, 5.814, 15.252], [-3.112, 2.335, 15.221], [-3.155, 8.718, 15.233], [-5.69, 3.21, 15.351], [-0.305, 0.298, 15.363], [-4.166, 5.395, 15.587], [-0.163, 6.723, 15.716], [-0.952, 2.46, 16.791], [-4.925, 7.592, 16.84], [-0.957, 9.011, 16.933], [2.211, 5.897, 18.161], [-5.656, 3.354, 18.206], [-1.708, 4.611, 18.132], [-0.321, 0.351, 18.391], [-4.193, 5.591, 18.467], [-0.298, 6.887, 18.458], [1.149, 9.184, 18.641], [1.119, 2.623, 18.603], [-2.782, 7.856, 18.672], [0.393, 4.804, 19.963], [-3.521, 10.042, 19.964], [-3.506, 3.515, 19.976], [-0.335, 0.463, 21.255], [-4.236, 5.686, 21.33], [-0.333, 6.978, 21.294], [1.088, 2.725, 21.449], [-2.797, 7.96, 21.518], [-2.818, 1.426, 21.474], [-1.401, 3.697, 21.804], [2.542, 4.969, 21.737], [-1.409, 10.256, 21.771]]}}], "notes_on_the_results": {"notes": ["at hole barriers under 0.13 eV the Fermi level is inside r²SCAN's own valence band, whose holes may hold the barrier up", "in 1 of its 2 cells the two crystals have mixed, so the interface isn't abrupt: the barrier there is that of the mixed layer found, and not of the contact's own crystal and face, and the interface energy includes the heat of that reaction, as far as this thin cell and short search let it go", "the search could add or remove atoms at the chemical potentials given, as if from a reservoir, and the interface energy includes what that gained; had the two crystals been their only source, with pure elements left over, the same cells would give 0.84 J/m², or less if those elements reacted in turn"]}, "run_times": ["structure search with the learned potential PET-MAD, 2 runs (137 to 186 atoms): 678 to 762 s each on 16 vCPUs (AMD EPYC, Intel Xeon).", "r²SCAN relaxation in our DFT code, 2 runs (137 to 186 atoms): 116 to 219 s each on 16 vCPUs (AMD EPYC).", "r²SCAN single point in our DFT code (186 atoms): 297 s on 60 vCPUs (AMD EPYC).", "r²SCAN single point in our DFT code (137 atoms): 185 s on 16 vCPUs (AMD EPYC)."]}